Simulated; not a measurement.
{"film": "CoSi", "face": "CoSi(100)", "precursor": "CoCp(CO)2", "co_reactants": ["SiH2I2"], "abbreviations": {"CpH": "cyclopentadiene, C5H6", "Cp": "cyclopentadienyl, C5H5"}, "about": "A calculated cycle of thermal atomic layer deposition (ALD), in growth on one face of the film itself, so it says nothing of nucleation on another material. Its values are calculated, and use a measurement only where they say so. The precursor and the process may never have been tried, and volatility wasn't calculated. * marks an adsorbed species, (g) a gas and (s) a solid. Formulas show which atoms are joined, and no multiple bonds.", "caveat": "In rev-vdW-DF2's tests of this slab with Cl, CO and an adatom, a finer k-mesh than the energies' moved an energy of adsorption by up to 0.008 eV (0.5%), a wider cell (where the site was the same) by 0.005 eV (0.3%), and more held layers by 0.01 eV (0.7%), where the percentages are of those energies' mean size. The clean slab has no moment in rev-vdW-DF2, but r²SCAN+rVV10 has a magnetic state that is 20 meV an atom lower, which isn't used.", "series": ["Thermal ALD on CoSi(100) with SiH2I2, in which the metal's precursor changes", "Thermal ALD on CoSi(100) from CoCp(CO)2, in which the co-reactant changes", "Thermal ALD from CoCp(CO)2 and SiH2I2, in which the film or its face changes"], "conditions": "CoCp(CO)2 at 10 Pa for 2 s, then SiH2I2 at 100 Pa for 10 s, each followed by 5 s in vacuum.", "method": {"slab": "The slab was cut from the crystal at rev-vdW-DF2's lattice (a = 4.419 Å), and is 7.5 Å thick, with its lowest 50% of atoms held and Co and Si outermost. In rev-vdW-DF2 it had the lowest surface energy, by only 1 to 3%, of 29 endings of 6 low-index faces that aren't polar, each in its smallest cell, at chemical potentials midway between those of the film's equilibria with its two neighbouring solids.", "dft": "Plane-wave PAW DFT in our DFT code. Each adsorbed fragment and each step was calculated alone on a slab about 11 to 14 Å wide. Learned potentials proposed poses and paths, and rev-vdW-DF2 gave the structures and the adsorbates' harmonic vibrations. r²SCAN+rVV10, optB88-vdW and RPBE are single points on those. optB88-vdW is close kin to rev-vdW-DF2, so their agreement shows little. RPBE has no dispersion, and can leave a molecule unbound on those structures, which acts as a false barrier to its landing, so its kinetics means little for bulky precursors. r²SCAN+rVV10 would make this slab a magnet, so for states with a moment it ran without spin, and rev-vdW-DF2's change with spin was added. ", "network": "The steps were listed by rule: the loss of each ligand, the scissions of small fragments, chosen transfers of H and of ligands, and the ways to volatile products. A step outside that list may be faster. A metal complex or silane that any of our cycles doses is taken only in the pose in which it lands, even where a step makes it on the face. Some have a form that is lower by 0.2 to about 2 eV, so such a step can be far too slow. A larger ligand breaks down only by the one or two routes that a rough search with the learned potential PET-MAD found easiest, and takes H in one order. That choice matters: for one Ru precursor, adding other cycles' carbon fragments cut the growth 7 to 600 times, and the precursor's own deposition thousands of times.", "rates": "Harmonic transition-state theory, on the adsorbates' own modes less a saddle's lowest, with those under 50 cm⁻¹ raised to that, and ideal gases with their full entropy. There's no tunnelling, and equivalent paths count once. Diffusion and a molecule's landing in its adsorbed state are assumed to have no barrier. An atom joins or leaves a solid, with no barrier, as a bare adatom. On a flat face a lone one usually lies well above the solid, so the last ligand may leave more easily at a real step or island. A metal atom can also do so with one of the face's O, as at a kink, and in a further run with one halogen. Either can give etching, which may or may not be real. Where DFT's layers of a compound film's own elements, or of Al or Zn, gather into islands, atoms also pass straight between those and the solids, which can speed etching as well as growth, though a step's values are a lone adatom's. Other atoms first have to leave theirs.", "simulation": "Our own mean-field rate equations, with 15 sites a nm² and nothing fitted to measurements, ran from the clean face for up to 100 cycles. Residues can go on building up for thousands, so even a growth that isn't marked as still changing may later fall, or stop. By-products never return, one with a metal, Si or B but no C or H leaves no faster than its vapour pressure in that functional allows (where it isn't also a reactant, and the calculated solids and 100 Pa of O2 can make it up; RPBE's is often many powers of ten above the others', and can give false etching), and the face keeps its structure. In a cycle, residues stay on top and block the face, and a solid that their chemical potentials favour is only noted. The precursor was also run by itself, on the steps that all its cycles on this face share, and once more with its metal's carbides, nitrides, oxides and phosphides free to grow and one atomic layer of the film within reach. Any carbon of its own can also become graphite, with no barrier, in a third such run, and in no other. In those three its own O, and its N except on a nitride, are crowded as its other fragments are. No other solid has a surface of its own, so the model can miss the growth of an oxide that ends a real window. The cycles ended sooner only where they repeated exactly, or were very slow to integrate. Any others are marked as still changing if their deposit varied by over 5% plus 0.005 atoms a nm² in the last 30, unless they swing. A swing's mean can depend on the time steps. The metal and each calculated compound of the film's two elements can grow, with no barrier to nucleation or to mixing, though a bare metal atom reaches a compound only through its pure solid, and one atomic layer of the earlier film can react in each cycle, or in the whole of a reactant's run by itself. Many windows rest on that depth. Si or B that nothing takes up stays adsorbed, so its dose limits itself by assumption. Bare foreign adatoms that are under 1e-20 a site name no solid, unless the face also holds islands of them, or bare carbon chains.", "crowding": "A fragment's binding weakens as in DFT's layers of it, or of one with the same two or more atoms other than H, and steeply beyond the densest, which a small cell can make too sharp for a large ligand. Any other, and NH3, is raised by the layer's spreading pressure times its van der Waals footprint, and if it's volatile by at most its binding. Any attraction in DFT's layers is left out, unless single atoms gather into islands. A gas with a calculated vapour pressure counts as volatile above 1e-4 Pa, a sharp switch that can itself start or stop the growth. Only this cycle's own layers lend their curves, so another cycle on this face may crowd the same fragment differently. A molecule that may lie on top of the layer takes almost no room, so one that evaporates slowly can pile up past a layer. A metal complex's saddle is raised as its reactants are, and any other by the mean of its two sides. There are no hydrogen bonds between unlike species, so NH3 and H2O are hindered too much. In 5678 of our rev-vdW-DF2 calculations of a fragment or a saddle in a layer of another, made after this rule was chosen, the mean rise was 0.52 eV, and 0.80 eV by this rule, whose mean error was 0.50 eV (77% of the rises' mean size). 40% of those layers were of O, CO, Cl or F, and 75% on pure metals. A full layer can jam, since a step's products need their whole size in it, which can give a false lack of growth. Growth can be very sensitive to those sizes: making one residue 7% smaller cut one cycle's a hundredfold, and giving fragments that differ only in H their own sizes, in place of one, moved some onsets by over 200 K, in several functionals alike. The model also assumes that H crowds only H, that bare metal atoms crowd only each other, that a co-reactant's own O, N, halogen, Si, B, Al or Zn species crowd only each other (but for O beside a halide or oxide precursor), and that all the rest crowd each other. In DFT's layers those groups do crowd each other. The assumption stands in for a real layer's defects and for reactions on top of it, so the groups' amounts can add up to more than a real face holds. One further run has a single group. Where a layer was calculated in two cells, and its lone fragment binds more strongly in the wider one than in the narrower, that gain is left out, as is any smaller repulsion."}, "checks_against_measurements": ["This model missed our pass mark against published processes (70% of each outcome right, and temperatures within 50 K, better than guessing their median and 75% in order). So did an earlier version, whose cases guided its changes. It ran at its own doses, on flat faces, and is fitted to no case, but wasn't built blind to any. Growth counted, self-limited or not, at any temperature that the paper tried, unless one foreign solid stayed favoured. The figures are rev-vdW-DF2's. Its new cases are too few for a pass. Of 6 processes that grew the metal, it grew it in 3, but all of those are just old cases with one more dose. In 6 that grew an oxide or a nitride, it grew no metal, but nothing else either. For 7 precursors, its temperatures of decomposition were a mean 219 K from the published ones (42% of the absolute temperature; +162 K with its sign), or 120 K (23%; +40 K) if their carbon can become graphite, against 85 K for guessing their median. Many of the published ones are only upper bounds, and one is disputed. On the old cases, which are no test of the changes, it grew the metal in 19 of the 24 that did (RPBE in 4, and rev-vdW-DF2 in 2 if every adsorbate crowds every other), and wrongly in 3 of the 11 that didn't. It was off by 78 K (16%; +58 K) in 18 lowest reported temperatures of growth, against 47 K for guessing, and by 267 K (50%; +255 K) in 8 of decomposition, or 126 K (24%; +37 K) with graphite, against 86 K. Temperatures outside 50 to 650 °C count as those ends, and without graphite 9 of the 15 precursors didn't decompose below 650 °C. Most of the processes that grew the metal burn the ligands of Ru, Rh or Ir, and none confirms the model's growth from a chloride, or of a silicide or an aluminide.", "Against the tabulated enthalpies of 26 whole reactions of 12 precursors (halides, carbonyls and RuO₄), for each molecule of precursor, the mean absolute error was 1.57 eV (47% of the mean size) in rev-vdW-DF2, 1.59 (47%) in r²SCAN+rVV10, 1.94 (57%) in optB88-vdW and 1.76 (52%) in RPBE. Every one was too far uphill in every method, so the methods' spread doesn't show this error. VASP repeated three of them in all but RPBE, and was a further 0.05 to 0.36 eV uphill (2% to 13% of the error). In rev-vdW-DF2, 93 differences between them of over 0.3 eV (5.1 on average) were 15% off, and 95% had the right sign. So rev-vdW-DF2 missed our pass mark (0.5 eV and 15%). For 3 that burn two precursors' ligands, the mean absolute error was 5.53 eV (8.9% of the mean size) in rev-vdW-DF2, 4.46 (7.1%) in r²SCAN+rVV10, 5.67 (9.1%) in optB88-vdW and 4.88 (7.8%) in RPBE. So rev-vdW-DF2 missed our pass mark (the same).", "Against 15 barriers of small molecules on Ru, Rh, Ir and NiAl, derived from measurements (three are those of functionals that match molecular beams, one of them RPBE), the mean absolute error was 0.41 eV (46% of the mean size) in rev-vdW-DF2, 0.50 (55%) in r²SCAN+rVV10, 0.35 (39%) in optB88-vdW and 0.16 (18%) in RPBE. On average rev-vdW-DF2 put the 7 from the gas 0.56 eV (77%) too low, the 5 splittings on the surface 0.29 eV (31%) too low and the 3 recombinations 0.28 eV (22%) too high. In rev-vdW-DF2, 29 differences between them of over 0.2 eV (0.87 on average) were 58% off, and 86% had the right sign. So rev-vdW-DF2 missed our pass mark (0.2 eV and 25%, with differences under 50% off and 85% right in sign). RPBE met it. Trends between faces are barely tested. No measured case had a halogen, a precursor or a large ligand, or was on Mo or a silicide.", "Against 9 binding energies of H, O and small molecules on Ru, Rh and Ir, derived from measurements, the mean absolute error was 0.33 eV (29% of the mean size) in rev-vdW-DF2, 0.49 (43%) in r²SCAN+rVV10, 0.33 (29%) in optB88-vdW and 0.29 (25%) in RPBE. In rev-vdW-DF2, all of them were too strong. RPBE's error is mostly that of NH₃ and two alkanes, which it binds too weakly or not at all. In rev-vdW-DF2, 7 differences between them of over 0.2 eV (0.61 on average) were 25% off, and 100% had the right sign. So rev-vdW-DF2 missed our pass mark (0.2 eV and 25%, with differences under 50% off and 85% right in sign). Trends between faces are barely tested. No measured case had a halogen, a precursor or a large ligand, or was on Mo or a compound."], "this_network": {"fragments": 93, "steps": {"with a saddle": 124, "with no saddle on their lowest proposed path": 5, "with an estimated top": 2, "dropped, since a fragment of theirs falls apart by itself": 2}, "layers": 17}, "how_steps_are_given": "Each functional's list is the reaction energy and the barrier (electronic, in eV), and log10 of the rate constant per second at 200, 300 and 400 °C. All are for the bare face, and count from reactants that lie apart, so crowding changes them. A rate is the constant times each reactant's coverage, and a landing's is for one site at its dose's pressure. The bonds and the prefactor are rev-vdW-DF2's, and the prefactor goes with the electronic barrier at 300 °C. The lists of fastest steps rank only scissions, chosen transfers and desorption, and not additions or most other reverse steps, which may be faster.", "cycle": {"simulation": "rev-vdW-DF2's at 375 °C", "outcome": "self-limited growth, off the film's composition, with solid SiC favoured", "its last cycle's balance for each Co atom, to two figures, without traces but with side reactions, which an endless supply of gas can make huge": "CoCp(CO)2(g) + 4700 SiH2I2(g) → CoSi2(s) + 0.46 CpH(g) + 1.2 SiI4(g) + 4700 SiI2(g) + 1.4 C2H2(g) + 2 CO(g) + 4700 H2(g) + 0.73 I2(g)", "doubt": "For its gases to leave at 375 °C, the model's crowding has to weaken their binding: SiI2's by at least 1.2 eV, SiI4's by at least 1.1 eV and I2's by at least 1.0 eV. On a real face they may stay, or react in another way.", "route": "One closed route along that cycle's net flows, for one unit of CoSi2. Others run beside it, so its net reaction needn't be the balance.", "net": {"reaction": "CoCp(CO)2(g) + 4 SiH2I2(g) → CoSi2(s) + CpH(g) + 2 SiI4(g) + 2 CO(g) + 7/2 H2(g)", "electronic energy, and free energy at 200, 300 and 400 °C with each gas at 1 bar, in eV": {"rev-vdW-DF2": [-0.03, -1.87, -2.22, -2.57], "r²SCAN+rVV10": [0.16, -1.68, -2.03, -2.37], "optB88-vdW": [0.19, -1.65, -2.0, -2.35], "RPBE": [0.49, -1.35, -1.7, -2.05]}, "agreement": "The functionals agree on the sign at 300 °C, where they differ by up to 0.52 eV, or 26% of its mean size.", "by_other_methods": {"about": "Enthalpy at 298 K, partly from measurement. The gases and the solid's free atoms are in each method, in Gaussians, with rev-vdW-DF2's vibrations. The atoms condense by their elements' measured enthalpies of sublimation (CRC Handbook, 2000), and a compound forms from its elements in rev-vdW-DF2. It has no spin–orbit coupling, whose lowering of a heavy atom would put deposition further downhill. No rate or simulation uses it. Against the tabulated enthalpies of 12 reductions of gaseous halides and oxides by H₂, the mean absolute error was 0.46 eV (20% of the mean size) in ωB97M-V, 0.55 (23%) in ωB97M(2) and 0.35 (15%) in CCSD(T). So ωB97M-V missed our pass mark (0.5 eV and 15%). On the 26 reactions by which the slabs' methods were checked, the mean absolute error was 0.72 eV (21% of the mean size) in ωB97M-V, 0.85 (25%) in ωB97M(2) and 0.32 (9.4%) in CCSD(T). On the 3 that burn ligands, the mean absolute error was 1.68 eV (2.7% of the mean size) in ωB97M-V, 1.68 (2.7%) in ωB97M(2) and 0.32 (2.1%) in CCSD(T) (on the 1 that gave a value). No scored case had Rh or Ir. The double hybrid ωB97M(2) can break down on Ni and Co complexes: it gives 4.0 eV for Ni(CO)4 → Ni + 4 CO, over twice CCSD(T)'s 1.9. No scored case had Co.", "enthalpy_at_25_°C_eV": {"ωB97M-V": -1.71, "ωB97M(2)": 1.23}}}, "doses": [{"dose": "CoCp(CO)2", "sum": "CoCp(CO)2(g) + 2 Si* → CoSi2(s) + cyclo[CCCHCHCH]* + 2 CO(g) + H2(g)", "steps": [{"step": "CoCp(CO)2(g) → CoCp(CO)2*", "rev-vdW-DF2": [-2.22, 0.0, 3.8, 3.7, 3.7], "r²SCAN+rVV10": [-2.5, 0.0, 3.8, 3.7, 3.7], "optB88-vdW": [-2.27, 0.0, 3.8, 3.7, 3.7], "RPBE": [-0.79, 0.0, 3.8, 3.7, 3.7]}, {"step": "CoCp(CO)2* → CoCp(CO)* + CO*", "rev-vdW-DF2": [-1.27, 0.24, 10.6, 10.9, 11.2], "r²SCAN+rVV10": [-1.41, 0.32, 9.7, 10.2, 10.6], "optB88-vdW": [-1.16, 0.36, 9.3, 9.9, 10.3], "RPBE": [-1.19, 0.53, 7.5, 8.4, 9.0], "bonds_at_the_saddle": "Co–C 2.40 Å", "log10_prefactor": 13.1}, {"step": "CoCp(CO)* → Co(Cp)* + CO*", "rev-vdW-DF2": [-0.64, 0.2, 10.7, 11.0, 11.3], "r²SCAN+rVV10": [-0.68, 0.31, 9.5, 10.0, 10.4], "optB88-vdW": [-0.66, 0.2, 10.6, 11.0, 11.3], "RPBE": [-0.76, 0.36, 8.9, 9.6, 10.1], "bonds_at_the_saddle": "Co–C 2.27 Å", "log10_prefactor": 12.8}, {"step": "Co(Cp)* → Co(cyclo[CCHCHCHCH])* + H*", "rev-vdW-DF2": [0.63, 0.87, 4.4, 5.8, 6.8], "r²SCAN+rVV10": [0.63, 0.87, 4.5, 5.9, 6.9], "optB88-vdW": [0.67, 0.96, 3.6, 5.1, 6.2], "RPBE": [0.76, 1.04, 2.7, 4.4, 5.6], "bonds_at_the_saddle": "C–H 1.75 Å", "log10_prefactor": 13.5}, {"step": "Co(cyclo[CCHCHCHCH])* → Co* + cyclo[CCHCHCHCH]*", "note": "Its lowest proposed path had no saddle. Any further barrier is the height of a pose on that path over the lowest one.", "rev-vdW-DF2": [1.32, 2.02, -6.6, -2.8, -0.1], "r²SCAN+rVV10": [1.53, 2.31, -9.6, -5.3, -2.3], "optB88-vdW": [1.29, 1.92, -5.5, -1.9, 0.6], "RPBE": [1.28, 1.76, -3.8, -0.5, 1.9], "log10_prefactor": 15.0}, {"step": "cyclo[CCHCHCHCH]* → cyclo[CCCHCHCH]* + H*", "rev-vdW-DF2": [0.58, 0.73, 7.0, 8.0, 8.8], "r²SCAN+rVV10": [0.56, 0.69, 7.5, 8.4, 9.1], "optB88-vdW": [0.7, 0.89, 5.3, 6.6, 7.6], "RPBE": [0.79, 1.02, 3.9, 5.5, 6.6], "bonds_at_the_saddle": "C–H 1.80 Å", "log10_prefactor": 14.5}, {"step": "CO* → CO(g)", "times": "2", "rev-vdW-DF2": [2.08, 2.08, -5.6, -1.9, 0.6], "r²SCAN+rVV10": [2.26, 2.26, -7.5, -3.5, -0.7], "optB88-vdW": [2.04, 2.04, -5.2, -1.6, 0.9], "RPBE": [1.72, 1.72, -1.7, 1.3, 3.4], "log10_prefactor": 16.4}, {"step": "2 H* → H2*", "rev-vdW-DF2": [-0.21, 0.22, 11.6, 12.0, 12.3], "r²SCAN+rVV10": [-0.26, 0.16, 12.2, 12.5, 12.7], "optB88-vdW": [-0.2, 0.26, 11.1, 11.6, 11.9], "RPBE": [-0.21, 0.26, 11.1, 11.6, 11.9], "bonds_at_the_saddle": "H–H 1.97 Å", "log10_prefactor": 13.9}, {"step": "H2* → H2(g)", "rev-vdW-DF2": [0.66, 0.66, 8.5, 9.6, 10.3], "r²SCAN+rVV10": [0.83, 0.83, 6.6, 8.0, 9.0], "optB88-vdW": [0.59, 0.59, 9.2, 10.2, 10.8], "RPBE": [0.44, 0.44, 10.8, 11.5, 11.9], "log10_prefactor": 15.3}, {"step": "Co* → Co(s)", "note": "r²SCAN+rVV10's energy is left out, since the adatom's borrowed change with spin wouldn't cancel against the solid's own. That functional's simulation still uses it.", "reaction_energy_eV": {"rev-vdW-DF2": -1.12, "optB88-vdW": -1.08, "RPBE": -0.96}}, {"step": "1/2 Co(s) + Si* → 1/2 CoSi2(s)", "times": "2", "reaction_energy_eV": {"rev-vdW-DF2": -0.59, "r²SCAN+rVV10": -0.55, "optB88-vdW": -0.58, "RPBE": -0.57}}]}, {"dose": "SiH2I2", "sum": "cyclo[CCCHCHCH]* + 4 SiH2I2(g) → CpH(g) + 2 SiI4(g) + 5/2 H2(g) + 2 Si*", "steps": [{"step": "SiH2I2(g) → SiH2I2*", "times": "4", "rev-vdW-DF2": [-2.5, 0.0, 4.7, 4.6, 4.6], "r²SCAN+rVV10": [-2.73, 0.0, 4.7, 4.6, 4.6], "optB88-vdW": [-2.39, 0.0, 4.7, 4.6, 4.6], "RPBE": [-1.22, 0.0, 4.7, 4.6, 4.6]}, {"step": "SiH2I2* → SiHI2* + H*, with no saddle by assumption", "times": "4", "note": "Many starts of SiH2I2* fell apart as they relaxed on the learned potential PET-MAD, so the simulation lets it split and rejoin with no saddle, beside any path that has one. DFT didn't test that.", "reaction_energy_eV": {"rev-vdW-DF2": -0.23, "r²SCAN+rVV10": -0.28, "optB88-vdW": -0.1, "RPBE": -0.15}}, {"step": "SiHI2* → SiI2* + H*", "times": "4", "rev-vdW-DF2": [-0.05, 0.02, 13.0, 13.0, 13.1], "r²SCAN+rVV10": [0.01, 0.05, 12.7, 12.8, 12.9], "optB88-vdW": [-0.08, 0.03, 13.0, 13.0, 13.0], "RPBE": [-0.06, 0.03, 12.9, 12.9, 13.0], "bonds_at_the_saddle": "Si–H 2.20 Å", "log10_prefactor": 13.2}, {"step": "cyclo[CCCHCHCH]* + H* → cyclo[CCHCHCHCH]*", "rev-vdW-DF2": [-0.58, 0.15, 11.4, 11.7, 11.9], "r²SCAN+rVV10": [-0.56, 0.13, 11.6, 11.9, 12.1], "optB88-vdW": [-0.7, 0.19, 11.0, 11.4, 11.7], "RPBE": [-0.79, 0.23, 10.6, 11.0, 11.3], "bonds_at_the_saddle": "C–H 1.80 Å", "log10_prefactor": 13.1}, {"step": "cyclo[CCHCHCHCH]* + H* → (Cp)*", "rev-vdW-DF2": [-0.32, 0.8, 5.6, 7.0, 8.0], "r²SCAN+rVV10": [-0.24, 0.79, 5.6, 7.0, 8.0], "optB88-vdW": [-0.4, 0.93, 4.2, 5.8, 7.0], "RPBE": [-0.44, 1.02, 3.2, 5.0, 6.3], "bonds_at_the_saddle": "C–H 1.81 Å", "log10_prefactor": 14.0}, {"step": "(Cp)* + H* → CpH*", "rev-vdW-DF2": [-0.14, 0.53, 7.3, 8.3, 9.0], "r²SCAN+rVV10": [-0.14, 0.51, 7.5, 8.5, 9.2], "optB88-vdW": [-0.1, 0.58, 6.8, 7.9, 8.7], "RPBE": [-0.08, 0.54, 7.3, 8.3, 9.0], "bonds_at_the_saddle": "C–H 1.67 Å", "log10_prefactor": 13.0}, {"step": "CpH* → CpH(g)", "rev-vdW-DF2": [1.57, 1.57, 2.5, 5.3, 7.2], "r²SCAN+rVV10": [1.76, 1.76, 0.5, 3.6, 5.7], "optB88-vdW": [1.49, 1.49, 3.4, 6.0, 7.8], "RPBE": [0.34, 0.34, 13.0, 13.1, 13.1], "log10_prefactor": 19.1}, {"step": "SiI2* → SiI* + I*", "times": "2", "rev-vdW-DF2": [0.05, 0.17, 10.7, 11.0, 11.2], "r²SCAN+rVV10": [0.06, 0.26, 9.7, 10.2, 10.5], "optB88-vdW": [0.02, 0.14, 11.0, 11.3, 11.5], "RPBE": [-0.04, 0.17, 10.7, 11.0, 11.2], "bonds_at_the_saddle": "Si–I 3.30 Å", "log10_prefactor": 12.5}, {"step": "SiI* → Si* + I*", "times": "2", "rev-vdW-DF2": [0.16, 0.19, 10.3, 10.7, 10.9], "r²SCAN+rVV10": [0.12, 0.2, 10.2, 10.6, 10.8], "optB88-vdW": [0.15, 0.16, 10.6, 10.9, 11.1], "RPBE": [0.1, 0.16, 10.6, 10.9, 11.1], "bonds_at_the_saddle": "Si–I 4.33 Å", "log10_prefactor": 12.3}, {"step": "SiI2* + I* → SiI3*", "times": "2", "note": "Its lowest proposed path had no saddle. Any further barrier is the height of a pose on that path over the lowest one.", "rev-vdW-DF2": [0.58, 0.58, 6.7, 7.9, 8.7], "r²SCAN+rVV10": [0.69, 0.69, 5.5, 6.9, 7.9], "optB88-vdW": [0.46, 0.46, 8.0, 8.9, 9.6], "RPBE": [0.41, 0.41, 8.3, 9.0, 9.5], "log10_prefactor": 13.0}, {"step": "SiI3* + I* → SiI4*", "times": "2", "note": "In DFT further bonds parted beyond its top.", "rev-vdW-DF2": [0.12, 0.13, 11.3, 11.5, 11.7], "r²SCAN+rVV10": [0.23, 0.27, 9.8, 10.3, 10.6], "optB88-vdW": [0.09, 0.13, 11.2, 11.5, 11.7], "RPBE": [0.55, 0.56, 6.6, 7.7, 8.4], "bonds_at_the_saddle": "Si–I 3.12 Å", "log10_prefactor": 12.6}, {"step": "SiI4* → SiI4(g)", "times": "2", "rev-vdW-DF2": [3.47, 3.47, -19.6, -13.3, -9.0], "r²SCAN+rVV10": [3.54, 3.54, -20.4, -14.0, -9.5], "optB88-vdW": [3.48, 3.48, -19.7, -13.4, -9.0], "RPBE": [1.45, 1.45, 1.9, 4.5, 6.2], "log10_prefactor": 17.2}, {"step": "2 H* → H2*", "times": "5/2", "values": "as above"}, {"step": "H2* → H2(g)", "times": "5/2", "values": "as above"}]}]}, "competing_reactions": {"fastest_steps_of_each_reactant_and_ligand": {"CoCp(CO)2*": [{"step": "CoCp(CO)2* → Co(cyclo[CCHCHCHCH])(CO)2* + H*", "rev-vdW-DF2": [-0.24, 0.12, 12.7, 12.7, 12.7], "r²SCAN+rVV10": [-0.3, 0.07, 13.0, 13.1, 13.0], "optB88-vdW": [-0.17, 0.24, 11.4, 11.6, 11.8], "RPBE": [-0.13, 0.34, 10.4, 10.8, 11.1], "bonds_at_the_saddle": "C–H 1.51 Å", "log10_prefactor": 13.7}, {"step": "CoCp(CO)2* → CoCp(CO)* + CO*", "values": "as above"}, {"step": "CoCp(CO)2* → Co(CO)2* + (Cp)*", "note": "Its lowest proposed path only rose, with no saddle, so the barrier is a lower bound for that path.", "rev-vdW-DF2": [-0.47, 0.7, 6.1, 7.2, 8.1], "r²SCAN+rVV10": [-0.35, 0.83, 4.7, 6.1, 7.1], "optB88-vdW": [-0.43, 0.66, 6.5, 7.5, 8.3], "RPBE": [-0.38, 0.86, 4.4, 5.9, 6.9], "log10_prefactor": 13.4}, {"step": "CoCp(CO)2* → CoCp(CO)2(g)", "rev-vdW-DF2": [2.22, 2.22, -4.8, -0.8, 2.0], "r²SCAN+rVV10": [2.5, 2.5, -7.7, -3.2, -0.1], "optB88-vdW": [2.27, 2.27, -5.3, -1.2, 1.6], "RPBE": [0.79, 0.79, 10.5, 11.8, 12.7], "log10_prefactor": 18.7}], "SiH2I2*": [{"step": "SiH2I2* → SiHI2* + H*, with no saddle by assumption", "values": "as above"}, {"step": "SiH2I2* → SiH2I* + I*", "rev-vdW-DF2": [-0.47, 0.1, 11.1, 11.3, 11.4], "r²SCAN+rVV10": [-0.58, 0.14, 10.7, 11.0, 11.2], "optB88-vdW": [-0.39, 0.09, 11.2, 11.4, 11.5], "RPBE": [-0.49, 0.12, 10.9, 11.1, 11.3], "bonds_at_the_saddle": "I–Si 3.36 Å", "log10_prefactor": 12.2}, {"step": "SiH2I2* → SiHI2* + H*", "rev-vdW-DF2": [-0.23, 0.61, 6.7, 7.8, 8.6], "r²SCAN+rVV10": [-0.28, 0.73, 5.3, 6.7, 7.6], "optB88-vdW": [-0.1, 0.56, 7.2, 8.2, 8.9], "RPBE": [-0.15, 0.61, 6.6, 7.7, 8.5], "bonds_at_the_saddle": "Si–H 2.95 Å", "log10_prefactor": 13.1}, {"step": "SiH2I2* → SiH2I2(g)", "rev-vdW-DF2": [2.5, 2.5, -9.2, -4.6, -1.5], "r²SCAN+rVV10": [2.73, 2.73, -11.6, -6.7, -3.2], "optB88-vdW": [2.39, 2.39, -8.0, -3.7, -0.7], "RPBE": [1.22, 1.22, 4.5, 6.6, 8.1], "log10_prefactor": 17.3}], "(Cp)*": [{"step": "(Cp)* → cyclo[CCHCHCHCH]* + H*", "rev-vdW-DF2": [0.32, 1.12, 2.5, 4.3, 5.6], "r²SCAN+rVV10": [0.24, 1.03, 3.4, 5.1, 6.2], "optB88-vdW": [0.4, 1.32, 0.3, 2.5, 4.0], "RPBE": [0.44, 1.47, -1.2, 1.2, 3.0], "bonds_at_the_saddle": "C–H 1.81 Å", "log10_prefactor": 14.1}, {"step": "(Cp)* → CHCHCHCHCH*", "rev-vdW-DF2": [0.24, 1.07, 2.2, 4.1, 5.4], "r²SCAN+rVV10": [0.14, 1.08, 2.1, 4.0, 5.4], "optB88-vdW": [0.25, 1.09, 2.0, 3.9, 5.3], "RPBE": [0.38, 1.15, 1.4, 3.4, 4.8], "bonds_at_the_saddle": "C–C 2.30 Å", "log10_prefactor": 13.5}], "CO*": [{"step": "CO* → CO(g)", "values": "as above"}, {"step": "CO* → C* + O*", "rev-vdW-DF2": [1.45, 2.74, -16.5, -11.6, -8.1], "r²SCAN+rVV10": [1.52, 2.84, -17.6, -12.5, -8.9], "optB88-vdW": [1.36, 2.79, -17.1, -12.0, -8.5], "RPBE": [2.04, 3.03, -19.7, -14.2, -10.3], "bonds_at_the_saddle": "C–O 1.86 Å", "log10_prefactor": 12.5}]}, "the_precursor_alone": {"about": "One dose and purge of the precursor on the clean face at 400 °C, in rev-vdW-DF2's simulation.", "gases_given_off_less_taken_up_per_nm2": {"CO(g)": 8.4, "CoCp(CO)2(g)": -4.2, "H2(g)": 3.5, "C2H2(g)": 2.4}, "left_on_each_nm2": {"C2*": 1.1, "cyclo[CCCHCHCH]*": 0.4, "CHCHCCCH*": 0.35, "CHCHCHC*": 0.14}, "one_of_its_routes": "CoSi(s) + CoCp(CO)2(g) → Co2Si(s) + C2H2(g) + CHCHC* + 2 CO(g) + 1/2 H2(g)", "steps": [{"step": "CoCp(CO)2(g) → CoCp(CO)2*", "values": "as above"}, {"step": "CoCp(CO)2* → CoCp(CO)* + CO*", "values": "as above"}, {"step": "CoCp(CO)* → Co(Cp)* + CO*", "values": "as above"}, {"step": "Co(Cp)* → Co(cyclo[CCHCHCHCH])* + H*", "values": "as above"}, {"step": "Co(cyclo[CCHCHCHCH])* → Co* + cyclo[CCHCHCHCH]*", "values": "as above"}, {"step": "cyclo[CCHCHCHCH]* → cyclo[CCCHCHCH]* + H*", "values": "as above"}, {"step": "cyclo[CCCHCHCH]* → CHCHCCCH*", "rev-vdW-DF2": [0.08, 1.25, 0.6, 2.8, 4.4], "r²SCAN+rVV10": [0.0, 1.3, 0.1, 2.4, 4.0], "optB88-vdW": [0.1, 1.31, 0.0, 2.4, 4.0], "RPBE": [0.04, 1.34, -0.3, 2.1, 3.8], "bonds_at_the_saddle": "C–C 2.25 Å", "log10_prefactor": 13.9}, {"step": "CHCHCCCH* → CHCHC* + CHC*", "rev-vdW-DF2": [0.75, 1.19, 1.1, 3.3, 4.8], "r²SCAN+rVV10": [0.73, 1.21, 0.9, 3.1, 4.7], "optB88-vdW": [0.63, 1.11, 2.0, 4.0, 5.4], "RPBE": [0.61, 1.19, 1.1, 3.3, 4.8], "bonds_at_the_saddle": "C–C 2.17 Å", "log10_prefactor": 13.8}, {"step": "CHC* + H* → C2H2*", "rev-vdW-DF2": [-0.6, 0.18, 10.6, 10.9, 11.1], "r²SCAN+rVV10": [-0.57, 0.17, 10.8, 11.1, 11.3], "optB88-vdW": [-0.53, 0.3, 9.3, 9.9, 10.3], "RPBE": [-0.45, 0.52, 7.1, 8.0, 8.7], "bonds_at_the_saddle": "C–H 1.78 Å", "log10_prefactor": 12.5}, {"step": "C2H2* → C2H2(g)", "rev-vdW-DF2": [2.07, 2.07, -4.1, -0.4, 2.2], "r²SCAN+rVV10": [2.26, 2.26, -6.2, -2.1, 0.7], "optB88-vdW": [1.93, 1.93, -2.7, 0.8, 3.2], "RPBE": [1.34, 1.34, 3.7, 6.0, 7.7], "log10_prefactor": 17.8}, {"step": "CO* → CO(g)", "times": "2", "values": "as above"}, {"step": "2 H* → H2*", "times": "1/2", "values": "as above"}, {"step": "H2* → H2(g)", "times": "1/2", "values": "as above"}, {"step": "Co* → Co(s)", "values": "as above"}, {"step": "2 CoSi(s) → Co2Si(s) + Si*", "reaction_energy_eV": {"rev-vdW-DF2": 0.94, "r²SCAN+rVV10": 0.9, "optB88-vdW": 0.84, "RPBE": 0.96}}, {"step": "Co(s) + Si* → CoSi(s)", "reaction_energy_eV": {"rev-vdW-DF2": -1.09, "r²SCAN+rVV10": -0.94, "optB88-vdW": -1.0, "RPBE": -1.05}}]}, "by_thermodynamics": {"about": "Each reactant's most favourable overall reaction by itself or with the film, whatever its rate, among the calculated solids and this network's gases, by rev-vdW-DF2's free energy at 300 °C.", "CoCp(CO)2": {"reaction": "3 CoSi(s) + CoCp(CO)2(g) → 2 Co2Si(s) + SiO2(s) + 23/4 C(s) + 5/4 CH4(g)", "electronic energy, and free energy at 200, 300 and 400 °C with each gas at 1 bar, in eV": {"rev-vdW-DF2": [-7.04, -6.59, -6.5, -6.4], "r²SCAN+rVV10": [-7.79, -7.34, -7.25, -7.15], "optB88-vdW": [-7.5, -7.05, -6.96, -6.86], "RPBE": [-5.27, -4.82, -4.73, -4.63]}, "agreement": "The functionals agree on the sign at 300 °C, where they differ by up to 2.52 eV, or 40% of its mean size."}, "SiH2I2": {"reaction": "1/2 CoSi(s) + SiH2I2(g) → 1/2 CoSi2(s) + 1/2 SiI4(g) + H2(g)", "electronic energy, and free energy at 200, 300 and 400 °C with each gas at 1 bar, in eV": {"rev-vdW-DF2": [-0.2, -0.38, -0.41, -0.44], "r²SCAN+rVV10": [-0.19, -0.37, -0.4, -0.43], "optB88-vdW": [-0.16, -0.34, -0.37, -0.41], "RPBE": [-0.01, -0.19, -0.22, -0.25]}, "agreement": "The functionals agree on the sign at 300 °C, where they differ by up to 0.19 eV, or 54% of its mean size."}}, "decomposition_in_the_gas": {"method": "Single points in Gaussian bases in our DFT code, on PBE0-D3(BJ) structures, for the single steps that a search with the learned potential OrbMol-v2 found likeliest. Saddles have transition-state theory's rates, and bonds that break without one a ceiling, from rejoining at every collision. The rates are for 10 Pa of the vapour in 100 Pa of N2, and are forward ones alone, so less is lost where the products rejoin. Surfaces, chains and routes of several steps aren't counted, and can be far faster. Against 5 measured rates of silanes' and aluminium alkyls' eliminations at high pressure, the rates were off by a mean factor of 18.1 in ωB97M-V, 19.8 in PBE0-D3(BJ) and 86.0 in r²SCAN-D4. As free-energy barriers, in ωB97M-V, 8 differences between them of over 0.2 eV (0.68 on average) were 29% off, and 100% had the right sign. So ωB97M-V missed our pass mark (tenfold, with differences under 50% off and 85% right in sign). No transition metal's rate was checked, nor the slowing at low pressure. These rates aren't in the simulation.", "CoCp(CO)2": {"fastest_at_400_°C": "CoCp(CO)2 → CoCp(CO) + CO", "doubts": ["Some of these results are doubtful; see the notes after them."], "log10 of a ceiling on the calculated channels' forward rate per second at 200, 300 and 400 °C": {"ωB97M-V": [4.1, 5.4, 6.0], "PBE0-D3(BJ)": [2.8, 4.5, 5.5], "r²SCAN-D4": [-2.6, 1.0, 3.4], "ωB97M(2)": [-14.5, -8.8, -4.8], "CCSD(T)": [-1.1, 2.2, 4.2]}, "notes_on_the_results": {"doubts": ["The fastest channel, CoCp(CO)2 → CoCp(CO) + CO, needs a change of spin, so its real rate may be lower by many powers of ten.", "ωB97M-V's energy of CoCp(CO)2 → CoCp(CO) + CO is 66 kJ/mol below CCSD(T)'s 187 (both electronic), so the main value is unsure.", "The energy of CoCp(CO)2 → CoCp(CO) + CO by ωB97M(2) lies 108 kJ/mol outside the other functionals' 121 to 201 (all electronic). Either side may be wrong."]}}, "SiH2I2": {"fastest_at_400_°C": "SiH2I2 → SiHI + HI", "log10 of the calculated channels' forward rate per second at 200, 300 and 400 °C": {"ωB97M-V": [-13.2, -8.7, -5.7], "PBE0-D3(BJ)": [-14.2, -9.5, -6.2], "r²SCAN-D4": [-14.1, -9.3, -6.1], "ωB97M(2)": [-13.8, -9.3, -6.1], "CCSD(T)": [-13.5, -9.0, -5.8]}}}}, "simulated_growth": {"about": "Simulated every 25 °C. Growth is the metal's atoms a nm² in the last cycle, and counts from 0.15. It's unlimited, as in chemical vapour deposition, if it's over 30 or if a dose of the precursor by itself still deposits over a quarter as much after 200 to 1,900 s of it, on the shared steps, which lack any traps or routes that this cycle's add. That deposit may then still be changing, by tenfold or more. What one reactant deposits otherwise is named at about that share, and etching is a net loss of the metal. Such rates assume an endless supply of gas. Self-limited growth needn't be saturated, since the cycle may clear the residues that stop a reactant by itself. A window is where growth is self-limited, the metal's share of the deposit is within 9 at.% of the film's, the precursor doesn't go on depositing with its residues, and no foreign solid is named. One is named only if it's favoured at the end of every dose (in unlimited growth, of the precursor's), among the elements and the incomplete set of compounds, nearly all binary, that were calculated. The face also has to hold over one atom a nm² of each of its foreign elements, even if only in whole ligands, so a solid may be favoured within a window too. Of several, the one that gains most for each of its atoms is named, though another may be more stable. All four functionals put every checked deposition from a halide, a carbonyl or RuO4 too far uphill, by about half of its enthalpy's mean size, so a lack of growth, or etching, may be false even where they agree.", "doubt": "Any metal from the precursor by itself grows at this compound face's rates, though it would soon cover the face, so such growth may be false. The precursor's carbon has no sink in the model's main runs, so any that stays shuts the face, and limits the growth by assumption. A lack of deposition by the precursor alone, or a window's upper end, is therefore no sign that it's stable. In the other limit, if its carbon can also become graphite with no barrier, which may be too easy, the precursor alone first goes on depositing at 425 °C in rev-vdW-DF2. Only bare C atoms and chains become graphite, so any other fragments can jam the face, and delay that by over 100 K. ", "rev-vdW-DF2": {"outcomes": {"50 °C": "no growth of CoSi, with solid SiO2 favoured", "75 °C": "no growth of CoSi", "100 to 200 °C": "no growth of CoSi, with solid C favoured", "225 to 300 °C": "no growth of CoSi, with solid SiC favoured", "325 to 375 °C": "self-limited growth, off the film's composition, with solid SiC favoured", "400 to 575 °C": "self-limited growth, off the film's composition, with solid C favoured", "600 to 650 °C": "self-limited growth, off the film's composition, with solid C favoured; a dose converts or removes nearly all of the main solid within reach, so the amounts may depend on that assumed depth"}, "°C": [100, 150, 200, 250, 300, 350, 400], "Co in a cycle": [0, 0, 0, 0, 0.097, 1.1, 1.2], "Si in a cycle": [0, 0, 0, 0, 0.19, 2.1, 2.5], "Co from the precursor alone, with no sink for its carbon": [0, 0, 0, 0, 0.023, 0, 0], "Co from the precursor alone, if its residues can form solids, and its carbon graphite, with no barrier": [0, 0, 0, 0, 0.025, 0, 0.0055], "still_changing_in_the_last_cycle": "300 to 325 °C", "C left in broken ligands by its first dose": [12, 9.6, 15, 18, 18, 17, 16], "at_300_°C_where_the_cycles_give_no_growth": {"left_on_each_nm2": {"CHCHC*": 2.0, "Co(cyclo[CCHCHCHCH])*": 2.0, "CHCHCHC*": 0.074}, "most_limiting_step": "Co(cyclo[CCHCHCHCH])* → Co* + cyclo[CCHCHCHCH]*, in the dose and purge of SiH2I2. Its barrier on the bare face is 2.02 eV. Made ten times faster both ways, it raises the growth a few cycles later from 0.094 to 0.45, the most of 21 tried that pile up no residue. Over the last 20 of 200 more cycles the mean growth is 0.17 with that haste, and 0.059 without. It makes a bare adatom, which real growth may not need."}}, "r²SCAN+rVV10": {"outcomes": {"50 to 75 °C": "no growth of CoSi, with solid SiO2 favoured", "100 °C": "no growth of CoSi", "125 to 350 °C": "no growth of CoSi, with solid SiC favoured", "375 °C": "no growth of CoSi, with solid C favoured", "425 to 450 °C": "self-limited growth, off the film's composition, with solid SiC favoured", "475 to 500 °C": "self-limited growth, off the film's composition, with solid C favoured", "525 to 650 °C": "self-limited growth, off the film's composition, with solid SiC favoured"}, "°C": [100, 150, 200, 250, 300, 350, 400], "Co in a cycle": [0, 0, 0, 0, 0], "Si in a cycle": [0, 0, 0, 0, 0], "Co from the precursor alone, with no sink for its carbon": [0, 0, 0, 0, 0, 0, 0.021], "Co from the precursor alone, if its residues can form solids, and its carbon graphite, with no barrier": [0, 0, 0, 0, 0, 0, 0.022], "still_changing_in_the_last_cycle": "375 °C", "earlier_cycles_that_did_grow_where_the_last_doesn't,_if_ten_or_more": {"400 °C": 22}, "C left in broken ligands by its first dose": [9.1, 12, 12, 17, 17, 17], "at_400_°C_where_the_cycles_give_no_growth": {"most_limiting_step": "(Cp)* + H* → CpH*, in the dose and purge of SiH2I2. Its barrier on the bare face is 0.51 eV. Made ten times faster both ways, it raises the growth a few cycles later from 0.081 to 0.44, the most of 23 tried that pile up no residue. Over the last 20 of 200 more cycles the mean growth is 0.21 with that haste, and 0.081 without."}}, "optB88-vdW": {"outcomes": {"50 to 75 °C": "no growth of CoSi", "100 °C": "no growth of CoSi, with solid C favoured", "125 to 150 °C": "no growth of CoSi, with solid SiC favoured", "175 to 225 °C": "no growth of CoSi, with solid C favoured", "250 to 300 °C": "no growth of CoSi, with solid SiC favoured", "325 to 350 °C": "self-limited growth, off the film's composition, with solid SiC favoured", "375 to 450 °C": "self-limited growth, off the film's composition, with solid C favoured", "475 to 550 °C": "self-limited growth, off the film's composition, with solid C favoured; the precursor by itself deposits more if its residues can form Co3C (which is unstable to its elements at 300 °C, and so stands for an impure film)", "575 to 650 °C": "self-limited growth, off the film's composition, with solid C favoured; a dose converts or removes nearly all of the main solid within reach, so the amounts may depend on that assumed depth; the precursor by itself deposits more if its residues can form Co3C (which is unstable to its elements at 300 °C, and so stands for an impure film)"}, "°C": [100, 150, 200, 250, 300, 350, 400], "Co in a cycle": [0, 0, 0, 0.01, 0.12, 2.2, 1.7], "Si in a cycle": [0, 0, 0, 0.02, 0.25, 4.4, 3.4], "Co from the precursor alone, with no sink for its carbon": [0, 0, 0, 0, 0.0051, 0, 0], "Co from the precursor alone, if its residues can form solids, and its carbon graphite, with no barrier": [0, 0, 0, 0, 0.0084, 0, 5.1], "still_changing_in_the_last_cycle": "275 to 300 °C", "earlier_cycles_that_did_grow_where_the_last_doesn't,_if_ten_or_more": {"300 °C": 80}, "C left in broken ligands by its first dose": [11, 7.9, 17, 17, 16, 16], "at_300_°C_where_the_cycles_give_no_growth": {"left_on_each_nm2": {"Si*": 13, "CHCHC*": 3.9, "CHCHCHC*": 0.53, "Co(cyclo[CCHCHCHCH])*": 0.45}, "most_limiting_step": "Co(cyclo[CCHCHCHCH])* → Co* + cyclo[CCHCHCHCH]*, in the dose and purge of SiH2I2. Its barrier on the bare face is 1.92 eV. Made ten times faster both ways, it raises the growth a few cycles later from 0.12 to 0.74, the most of 22 tried that pile up no residue. Over the last 20 of 200 more cycles the mean growth is 0.51 with that haste, and 0.025 without. It makes a bare adatom, which real growth may not need."}}, "RPBE": {"outcomes": {"50 to 75 °C": "no growth of CoSi", "100 to 225 °C": "no growth of CoSi, with solid C favoured", "250 to 350 °C": "self-limited growth, off the film's composition, with solid C favoured", "375 to 650 °C": "self-limited growth, off the film's composition"}, "°C": [100, 150, 200, 250, 300, 350, 400], "Co in a cycle": [0, 0.0092, 0.068, 0.17, 0.8, 2.6, 3.1], "Si in a cycle": [0.0051, 0.018, 0.14, 0.35, 1.6, 5.1, 6.2], "Co from the precursor alone, with no sink for its carbon": [0.0062, 0, 0, 0.0054, 0.0059, 0.0053, 0.01], "Co from the precursor alone, if its residues can form solids, and its carbon graphite, with no barrier": [0.0062, 0, 0.0094, 0.024, 0, 2.9, 16], "still_changing_in_the_last_cycle": "125 and 200 to 250 °C", "earlier_cycles_that_did_grow_where_the_last_doesn't,_if_ten_or_more": {"225 °C": 66}, "C left in broken ligands by its first dose": [7.3, 6.8, 11, 12, 13, 13, 10], "at_225_°C_where_the_cycles_give_no_growth": {"left_on_each_nm2": {"Si*": 13, "CHCHC*": 3.0, "CHCHCCCH*": 0.55, "cyclo[CCCHCHCH]*": 0.29}, "most_limiting_step": "cyclo[CCHCHCHCH]* + H* → (Cp)*, in the dose and purge of SiH2I2. Its barrier on the bare face is 1.02 eV. Made ten times faster both ways, it raises the growth a few cycles later from 0.12 to 0.68, the most of 23 tried that pile up no residue. Over the last 20 of 200 more cycles the mean growth is 0.43 with that haste, and 0.072 without."}}, "rev-vdW-DF2, if every adsorbate crowds every other": {"50 to 75 °C": "no growth of CoSi", "100 to 200 °C": "no growth of CoSi, with solid C favoured", "225 to 325 °C": "no growth of CoSi, with solid SiC favoured", "350 °C": "no growth of CoSi", "375 to 400 °C": "no growth of CoSi, with solid C favoured", "425 to 450 °C": "no growth of CoSi", "475 to 650 °C": "no growth of CoSi; the precursor by itself deposits more if its residues can form Co3C (which is unstable to its elements at 300 °C, and so stands for an impure film)"}, "rev-vdW-DF2, if a metal atom can join or leave the film with one halogen, as at a kink": {"50 °C": "no growth of CoSi, with solid SiO2 favoured", "75 °C": "no growth of CoSi", "100 to 200 °C": "no growth of CoSi, with solid C favoured", "225 to 300 °C": "no growth of CoSi, with solid SiC favoured", "325 to 375 °C": "self-limited growth, off the film's composition, with solid SiC favoured", "400 to 575 °C": "self-limited growth, off the film's composition, with solid C favoured", "600 to 650 °C": "self-limited growth, off the film's composition, with solid C favoured; a dose converts or removes nearly all of the main solid within reach, so the amounts may depend on that assumed depth"}}, "one_simulated_cycle": {"about": "Cycle 14 of rev-vdW-DF2's simulation at 375 °C, on each nm². Only the largest amounts are given.", "doses": [{"dose": "CoCp(CO)2", "gases_given_off_less_taken_up": {"CO(g)": 2.4, "C2H2(g)": 1.4, "CoCp(CO)2(g)": -1.2, "H2(g)": 0.21}, "left_after_its_purge": {"Si*": 13, "CHCHC*": 1.6, "C2*": 1.4, "CHCHCHC*": 0.65, "cyclo[CCCHCHCH]*": 0.52, "CHCHCCCH*": 0.44}, "change_in_solids": {"CoSi2(s)": 0.61, "CoSi(s)": 0.36}}, {"dose": "SiH2I2", "gases_given_off_less_taken_up": {"SiH2I2(g)": -5500, "H2(g)": 5500, "SiI2(g)": 5500, "SiI4(g)": 1.5, "I2(g)": 0.87, "CpH(g)": 0.54, "C2H2(g)": 0.23}, "left_after_its_purge": {"Si*": 14, "C2*": 1.7, "CHCHCHC*": 0.65, "cyclo[CCCHCHCH]*": 0.55, "CHCHC*": 0.55, "CHCHCCCH*": 0.47}, "change_in_solids": {"CoSi2(s)": 0.58, "CoSi(s)": -0.36}}]}, "simulated_window_up_to_400_°C": {"rev-vdW-DF2": "none", "r²SCAN+rVV10": "none", "optB88-vdW": "none", "RPBE": "none", "agreement": "No functional has one.", "rev-vdW-DF2, if every adsorbate crowds every other": "none", "rev-vdW-DF2, if a metal atom can join or leave the film with one halogen, as at a kink": "none", "self-limited growth, without the window's other conditions": {"rev-vdW-DF2": "325 to 400 °C", "r²SCAN+rVV10": "none", "optB88-vdW": "325 to 400 °C", "RPBE": "250 to 400 °C"}}}